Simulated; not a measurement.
{"formula": "GaPO4", "space_group": "P3_121", "property": "large polarons", "method": {"name": "r²SCAN, by Fröhlich's model and Feynman's solution of it, from the band masses, the Born charges and the vibrations at Γ", "program": "dft", "known_error": "In our tests on six simple semiconductors and halides, the electrons' coupling lay within 20% of the value that follows from measurements in five (listed by Devreese, arXiv:cond-mat/0004497) and was half of it in CuCl (whose measured phonon we took from memory), and holes, edges of d or f bands and compounds of Pb, Bi or Po weren't tested."}, "notes": ["Masses are in electron masses, at the polar phonons' energy from each band edge, and α is the Fröhlich coupling. The model leaves out short-range forces, which can trap a carrier whatever its α.", "The remaining notes are on the crystal's structure and ground state.", "The gap in r²SCAN is typically 20 to 30% too narrow, by our tests."], "structure": {"cell": {"a": 4.904, "c": 11.082}, "sites": [["Ga", "3a", 0.4561, 0, "1/3"], ["P", "3b", 0.4559, 0, "5/6"], ["O", "6c", 0.0886, 0.6808, 0.2746], ["O", "6c", 0.1343, 0.7259, 0.7951]], "relaxed_in": "r²SCAN", "starting_structure": "a measured one from the Crystallography Open Database"}, "values": {"electron_frohlich_coupling": 2.22, "electron_polaron_binding_meV": 153, "electron_polaron_mass_m_e": 0.79, "hole_frohlich_coupling": 13.5, "hole_polaron_binding_meV": null, "hole_polaron_mass_m_e": null, "mean_longitudinal_polar_phonon_meV": 67}, "ground_state": {"method": "r²SCAN", "program": "dft", "energy_above_hull_meV_per_atom": 0, "magnetic_order": "none"}, "notes_on_the_results": {"notes": ["ε∞ is 2.60 and ε₀ is 5.56, and 1/ε∞ − 1/ε₀, as a mean over directions, is 0.205. The longitudinal polar modes that screen most lie between 26 and 147 meV. One mean stands for them only roughly.", "Electrons, at Γ: the conductivity mass is 0.51, and α uses ⟨√m⟩² = 0.50. Summed over the polar modes, α is 2.22, and with a mean phonon of 67 meV the length √(ħ/2mω) is 10.6 Å. The polaron is bound by 153 meV, and its mass is 0.79.", "Holes, at K: the conductivity mass is 21, and α uses ⟨√m⟩² = 18. Summed over the polar modes, α is 13.50, and with a mean phonon of 66 meV the length √(ħ/2mω) is 1.8 Å. The polaron is bound by 1470 meV, and its mass is 14000. With the band's anisotropy, the coupling adds to the polaron's mass, to first order, as α = 16.74 would in a round band. By direction and band, the masses run from about 3.0 to 47 or more, so one mass stands for them only roughly. The polaron's binding and mass count as no value, since so strongly coupled a carrier may well trap itself and hop, which a large polaron's model doesn't describe. Many carriers would lie further from the edge than the band was followed, so the conductivity mass and the polaron's mass are rough.", "Each band within 0.12 eV of an edge is calculated out to 0.4 Å⁻¹ from it, and interpolated smoothly between the calculated directions. The conductivity mass is from the carriers' mean squared speed in those bands, by Boltzmann's weights. Their kT is set to two fifths of the phonons' energy, so that a parabolic band's current would be carried at that energy.", "For the coupling and the range of masses, a band is taken as a parabola in each direction, which understates α and the polaron's mass where it flattens further out. Where it doesn't reach the phonons' energy, the parabola is fitted where it comes nearest to that, and is rough. In the coupling, a split-off band counts by its Boltzmann factor at 300 K, or is left out if it's over 0.04 eV away and flat in some direction. A polaron's mass is the conductivity mass times the factor that Feynman's whole solution gives for the ellipsoid that best fits its band."]}, "run_times": {"this_property": ["r²SCAN DFPT Γ-point phonons, permittivity and Born charges with their ground state (18 atoms, 50 k-points, 50-point k-mesh for the density and further k-points of its own for the field's response): 2.3 min on 4 vCPUs (Intel Xeon Platinum 8259CL).", "r²SCAN single point with band energies, 2 runs (18 atoms, 50 k-points): 9 s (bands at 70 k-points) and 10 s (bands at 56 k-points) on 16 vCPUs (AMD EPYC).", "Together these used 14 vCPU-minutes."]}}